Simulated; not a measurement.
{"layers_of": "CN", "formula": "CN", "series": "Only the coverage changes.", "face": "RuAl(110)", "about": "Part of a network of reactions for the thermal atomic layer deposition of RuAl on itself. The slab was cut from the crystal at rev-vdW-DF2's lattice (a = 2.993 Å), and is 6.3 Å thick, with its lowest 50% of atoms held and Al and Ru outermost. In rev-vdW-DF2 its surface energy is 42% above that of the lowest face that was tried, (100), at chemical potentials midway between those of the film's equilibria with its two neighbouring solids. In rev-vdW-DF2's tests of this slab with Cl, CO and an adatom, a finer k-mesh than the energies' moved an energy of adsorption by up to 0.007 eV (0.4%), a wider cell (where the site was the same) by 0.01 eV (0.6%), and more held layers by 0.05 eV (2.7%), where the percentages are of those energies' mean size. The clean slab has no moment in rev-vdW-DF2, but r²SCAN+rVV10 has a magnetic state that is 1 meV an atom lower, which isn't used.", "method": "Plane-wave PAW DFT in our DFT code. rev-vdW-DF2 made the structures and vibrations, from starts that learned potentials proposed, and r²SCAN+rVV10, optB88-vdW and RPBE are single points on those structures. optB88-vdW is close kin to rev-vdW-DF2, so their agreement shows little. RPBE has no dispersion, so it binds large fragments too weakly, to the slab and to each other. A star marks what is adsorbed. Energies are electronic, with no zero-point energy unless they say so. PET-MAD ran with D3 dispersion. The slab is Al32Ru32, with its lowest 32 atoms held, in a cell of 1.01 nm² by 22.5 Å, with a dipole correction. Its k-mesh is 2×2 shifted for structures and 3×3 for energies, which are extrapolated from a Gaussian smearing of 0.2 eV. Each energy had a search for lower electronic states. rev-vdW-DF2's also tested for a magnet, and the other methods have spin only where it found one. Each layer is the lowest that was found with every copy whole and touching the slab, and with no atom of the slab over about 1.8 Å from its site. It has to repeat with the cell, so an order that doesn't fit is missed. Copies may not come within bonding distance, of about 1.25 single bonds, except by metal, Si or B atoms, or as bare P. Nothing here tests a layer against breaking up, or against a compound of the film.", "known_errors": ["Against 9 binding energies of H, O and small molecules on Ru, Rh and Ir, derived from measurements, the mean absolute error was 0.33 eV (29% of the mean size) in rev-vdW-DF2, 0.49 (43%) in r²SCAN+rVV10, 0.33 (29%) in optB88-vdW and 0.29 (25%) in RPBE. In rev-vdW-DF2, all of them were too strong. RPBE's error is mostly that of NH₃ and two alkanes, which it binds too weakly or not at all. In rev-vdW-DF2, 7 differences between them of over 0.2 eV (0.61 on average) were 25% off, and 100% had the right sign. So rev-vdW-DF2 missed our pass mark (0.2 eV and 25%, with differences under 50% off and 85% right in sign). Trends between faces are barely tested. No measured case had a halogen, a precursor or a large ligand, or was on Mo or a compound.", "Against the 7 densest layers seen in vacuum on Ru and Rh, the mean absolute error was 0.10 of a layer (17% of the mean size) in rev-vdW-DF2, 0.14 (23%) in r²SCAN+rVV10, 0.10 (17%) in optB88-vdW and 0.08 (14%) in RPBE. Ours end where one more molecule binds by under 30 kT, partly at assumed temperatures, and Cl's and Br's were 56% and 31% too dense in rev-vdW-DF2, though slow sticking may limit the measured ones. Against 2 measured falls of binding with coverage on Ru, the mean absolute error was 0.18 eV (41% of the mean size) in rev-vdW-DF2, 0.15 (34%) in r²SCAN+rVV10, 0.18 (40%) in optB88-vdW and 0.07 (16%) in RPBE. So rev-vdW-DF2 met our pass mark (20% in the layers, and 0.2 eV and 50% in the falls). No measured case was of a large ligand, or on Mo or a compound.", "For 42 random fragments and faces, a search twice as long from another seed differed by 0.010 eV a copy on average over 216 counts (4% of their mean change with coverage), and 0.24 at worst, where no atom of the slab had moved by over 0.8 Å. Where one had, it was 0.037 eV a copy on average over 69 counts (11% of their mean change with coverage), and 0.23 at worst.", "In 54 random cases with no spin in the narrower cells, VASP's r²SCAN+rVV10 gave the changes in a copy's mean energy with coverage within 0.011 eV of this program's on average (2.4% of their mean size), and 0.05 eV at worst."], "search": "At each count the learned potential PET-MAD began 48 to 128 relaxations, of ordered and random arrangements and of changes to the lowest. Another learned potential also ranked the lowest, with short anneals. DFT relaxed up to 5 of each count, and a lower one may exist.", "reaction": "CH4(g) + NH3(g) → CN* + 3.5 H2(g)", "how_to_read": "A further copy's energy is the mean for those added since the row before. Structures have z from the clean slab's highest atom. Only the last listed copy vibrates, with everything else still, and it needn't be a typical one.", "clean_face_in_rev-vdW-DF2": {"sides_Å": [[10.37, 0.0], [-3.46, 9.77]], "repeats_of_its_smallest_cell": 8, "work_function_eV": 4.91, "highest_atoms_Å": "Al 6.91 6.11 -2.12; Al 1.73 6.11 -2.12; Al 5.18 3.67 -2.12; Al 8.64 1.22 -2.12; Al 0.00 3.67 -2.12; Al 3.46 1.22 -2.12; Al 3.46 8.55 -2.12; Al -1.73 8.55 -2.12; Ru 4.32 6.11 -2.13; Ru -0.86 6.11 -2.13; Ru 2.59 3.67 -2.13; Ru 6.05 1.22 -2.13; Ru 7.78 3.67 -2.13; Ru 0.86 1.22 -2.13; Ru 0.86 8.55 -2.13; Ru 6.05 8.55 -2.13; Al 5.18 7.33 0.00; Al 0.00 7.33 0.00; Al 3.46 4.89 0.00; Al 6.91 2.44 0.00; Al -1.72 4.88 0.00; Al 1.73 2.44 0.00; Al 5.18 0.00 0.00; Al 0.00 0.00 0.00; Ru 6.05 4.89 -0.03; Ru 0.87 4.89 -0.03; Ru 4.32 2.44 -0.03; Ru 7.78 0.00 -0.03; Ru -0.86 2.44 -0.03; Ru 2.59 0.00 -0.03; Ru 2.59 7.33 -0.03; Ru -2.59 7.33 -0.03"}, "layers": [{"copies": 1, "per_nm²": 1.0, "each_further_copy_eV": {"rev-vdW-DF2": 1.73, "r²SCAN+rVV10": 1.86, "optB88-vdW": 1.71, "RPBE": 2.37, "range": "0.66 eV, 34% of their mean size (0.15 eV without RPBE)", "signs": "agree"}, "in_rev-vdW-DF2": {"copies_by_their_bonds": {"C to 2 Al and 1 Ru; N to 2 Al and 1 Ru": 1}, "bonds_to_the_slab_Å": {"C–Al": "2.22", "C–Ru": "1.92", "N–Al": "2.29", "N–Ru": "2.08"}, "mean_bader_charge_e": -1.24, "work_function_eV": 5.07, "largest_move_of_a_slab_atom_Å": 0.12, "the_last_copy's_wavenumbers_cm-1": "153 283 396 440 477 1559", "structure_Å": "C -3.13 11.38 1.32; N -2.12 10.66 1.47"}}, {"copies": 3, "per_nm²": 3.0, "each_further_copy_eV": {"rev-vdW-DF2": 1.8, "r²SCAN+rVV10": 1.94, "optB88-vdW": 1.75, "RPBE": 2.39, "range": "0.64 eV, 32% of their mean size (0.19 eV without RPBE)", "signs": "agree"}, "mean_of_all_copies_eV": {"rev-vdW-DF2": 1.78, "r²SCAN+rVV10": 1.91, "optB88-vdW": 1.74, "RPBE": 2.38}, "in_rev-vdW-DF2": {"copies_by_their_bonds": {"C to 1 Al and 2 Ru; N to 1 Al and 1 Ru": 3}, "bonds_to_the_slab_Å": {"C–Al": "2.18 to 2.21", "C–Ru": "1.92 to 2.36", "N–Al": "2.18 to 2.27", "N–Ru": "2.21 to 2.27"}, "to_the_nearest_other_copy_Å": "3.45 to 3.46", "mean_bader_charge_e": -1.02, "work_function_eV": 5.64, "largest_move_of_a_slab_atom_Å": 0.21, "the_last_copy's_wavenumbers_cm-1": "174 245 331 376 477 1641", "structure_Å": "C 4.96 4.20 1.38; N 3.89 3.74 1.81; C 3.88 8.54 1.29; N 3.76 7.41 1.78; C 0.47 3.66 1.28; N 0.43 2.52 1.74"}}, {"copies": 4, "per_nm²": 3.9, "each_further_copy_eV": {"rev-vdW-DF2": 1.73, "r²SCAN+rVV10": 1.78, "optB88-vdW": 1.7, "RPBE": 2.35, "range": "0.65 eV, 34% of their mean size (0.08 eV without RPBE)", "signs": "agree"}, "mean_of_all_copies_eV": {"rev-vdW-DF2": 1.77, "r²SCAN+rVV10": 1.88, "optB88-vdW": 1.73, "RPBE": 2.37}, "in_rev-vdW-DF2": {"copies_by_their_bonds": {"C to 1 Al and 2 Ru; N to 1 Al and 1 Ru": 4}, "bonds_to_the_slab_Å": {"C–Al": "2.19", "C–Ru": "1.92 to 2.38", "N–Al": "2.19", "N–Ru": "2.22"}, "to_the_nearest_other_copy_Å": "3.54", "mean_bader_charge_e": -1.03, "work_function_eV": 5.77, "largest_move_of_a_slab_atom_Å": 0.2, "the_last_copy's_wavenumbers_cm-1": "175 254 336 378 482 1644", "structure_Å": "C 5.04 4.11 1.31; N 3.98 3.65 1.76; C 3.93 8.56 1.31; N 3.84 7.42 1.75; C 0.47 3.68 1.31; N 0.39 2.53 1.76; C -1.88 9.00 1.30; N -2.93 8.54 1.76"}}, {"copies": 6, "per_nm²": 5.9, "each_further_copy_eV": {"rev-vdW-DF2": 2.07, "r²SCAN+rVV10": 2.3, "optB88-vdW": 1.99, "RPBE": 2.63, "range": "0.64 eV, 28% of their mean size (0.31 eV without RPBE)", "signs": "agree"}, "mean_of_all_copies_eV": {"rev-vdW-DF2": 1.87, "r²SCAN+rVV10": 2.02, "optB88-vdW": 1.82, "RPBE": 2.46}, "in_rev-vdW-DF2": {"copies_by_their_bonds": {"C to 1 Al and 2 Ru; N to 1 Al and 1 Ru": 4, "C to 1 Al and 2 Ru; N to 1 Ru": 2}, "bonds_to_the_slab_Å": {"C–Al": "2.15 to 2.28", "C–Ru": "1.92 to 2.38", "N–Al": "2.07 to 2.24", "N–Ru": "2.33 to 2.40"}, "to_the_nearest_other_copy_Å": "2.96 to 3.14", "mean_bader_charge_e": -0.87, "work_function_eV": 6.45, "largest_move_of_a_slab_atom_Å": 0.24, "the_last_copy_is_bonded": "C to 1 Al and 2 Ru; N to 1 Al and 1 Ru", "the_last_copy's_wavenumbers_cm-1": "190 218 352 375 491 1760", "structure_Å": "C 0.38 3.46 1.48; N 0.00 2.53 2.16; C 3.83 0.68 1.44; N 4.94 0.97 1.88; C 4.19 8.45 1.36; N 4.16 7.29 1.79; C 4.95 4.28 1.39; N 3.85 3.91 1.81; C -2.12 8.87 1.47; N -2.87 8.17 2.12; C 1.08 6.33 1.45; N 1.08 7.46 1.91"}}, {"copies": 8, "per_nm²": 7.9, "each_further_copy_eV": {"rev-vdW-DF2": 2.12, "r²SCAN+rVV10": 2.14, "optB88-vdW": 2.13, "RPBE": 3.06, "range": "0.94 eV, 40% of their mean size (0.02 eV without RPBE)", "signs": "agree"}, "mean_of_all_copies_eV": {"rev-vdW-DF2": 1.93, "r²SCAN+rVV10": 2.05, "optB88-vdW": 1.89, "RPBE": 2.61}, "in_rev-vdW-DF2": {"copies_by_their_bonds": {"C to 2 Al and 1 Ru; N to 2 Al and 1 Ru": 8}, "bonds_to_the_slab_Å": {"C–Al": "2.22", "C–Ru": "1.94", "N–Al": "2.39", "N–Ru": "2.17"}, "to_the_nearest_other_copy_Å": "3.00", "mean_bader_charge_e": -0.99, "work_function_eV": 5.9, "largest_move_of_a_slab_atom_Å": 0.16, "the_last_copy's_wavenumbers_cm-1": "205 248 405 467 467 1780", "structure_Å": "C 0.37 1.57 1.37; N 1.34 0.88 1.61; C 3.83 6.46 1.37; N 4.80 5.77 1.61; C 7.28 4.01 1.37; N 8.25 3.33 1.61; C 0.37 8.90 1.37; N 1.34 8.21 1.61; C 3.08 3.32 1.37; N 2.11 4.00 1.61; C 6.54 8.20 1.37; N 5.57 8.89 1.61; C -0.37 5.76 1.37; N -1.34 6.45 1.61; C 6.54 0.87 1.37; N 5.57 1.56 1.61"}}, {"copies": 9, "per_nm²": 8.9, "each_further_copy_eV": {"rev-vdW-DF2": 4.67, "r²SCAN+rVV10": 5.18, "optB88-vdW": 4.47, "RPBE": 5.03, "range": "0.71 eV, 15% of their mean size (0.71 eV without RPBE)", "signs": "agree"}, "mean_of_all_copies_eV": {"rev-vdW-DF2": 2.23, "r²SCAN+rVV10": 2.4, "optB88-vdW": 2.18, "RPBE": 2.88}, "in_rev-vdW-DF2": {"copies_by_their_bonds": {"C to 2 Al and 1 Ru; N to 2 Al and 1 Ru": 5, "C to 2 Al and 1 Ru; N to 1 Al and 1 Ru": 1, "C to 1 Al and 1 Ru": 1, "C to 1 Al and 2 Ru; N to 1 Ru": 1, "C to 1 Ru": 1}, "bonds_to_the_slab_Å": {"C–Al": "2.12 to 2.32", "C–Ru": "1.93 to 2.25", "N–Al": "2.25 to 2.49", "N–Ru": "2.13 to 2.35"}, "to_the_nearest_other_copy_Å": "2.42 to 2.82", "mean_bader_charge_e": -0.84, "work_function_eV": 7.1, "largest_move_of_a_slab_atom_Å": 0.21, "the_last_copy_is_bonded": "C to 1 Ru", "the_last_copy's_wavenumbers_cm-1": "99 142 314 335 409 2089", "structure_Å": "C 8.19 3.34 1.30; N 7.26 3.98 1.73; C 4.81 5.72 1.36; N 3.77 6.32 1.56; C 3.06 3.30 1.38; N 2.11 4.03 1.57; C -1.37 6.39 1.37; N -0.40 5.72 1.64; C 1.41 8.19 1.34; N 0.46 8.91 1.56; C 5.10 8.93 1.74; N 5.42 8.47 2.77; C 5.51 1.58 1.37; N 6.50 0.91 1.56; C -2.42 8.82 1.42; N -2.08 9.77 2.07; C -0.10 2.27 1.92; N 0.15 2.35 3.07"}}, {"copies": 10, "per_nm²": 9.9, "each_further_copy_eV": {"rev-vdW-DF2": 3.48, "r²SCAN+rVV10": 3.82, "optB88-vdW": 3.32, "RPBE": 3.97, "range": "0.65 eV, 18% of their mean size (0.50 eV without RPBE)", "signs": "agree"}, "mean_of_all_copies_eV": {"rev-vdW-DF2": 2.36, "r²SCAN+rVV10": 2.54, "optB88-vdW": 2.29, "RPBE": 2.99}, "in_rev-vdW-DF2": {"copies_by_their_bonds": {"C to 2 Al and 1 Ru; N to 1 Ru": 3, "C to 1 Al and 2 Ru; N to 1 Al and 1 Ru": 2, "C to 1 Al and 2 Ru": 2, "C to 1 Ru": 1, "C to 2 Al and 1 Ru": 1, "C to 2 Al and 1 Ru; N to 2 Al and 1 Ru": 1}, "bonds_to_the_slab_Å": {"C–Al": "2.14 to 2.50", "C–Ru": "1.94 to 2.21", "N–Al": "2.14 to 2.48", "N–Ru": "2.21 to 2.44"}, "to_the_nearest_other_copy_Å": "2.50 to 2.76", "mean_bader_charge_e": -0.74, "work_function_eV": 7.57, "largest_move_of_a_slab_atom_Å": 0.36, "the_last_copy_is_bonded": "C to 2 Al and 1 Ru; N to 1 Ru", "the_last_copy's_wavenumbers_cm-1": "163 188 326 396 411 1961", "structure_Å": "C 0.55 3.32 1.34; N 0.61 2.17 1.73; C 2.24 5.71 1.34; N 3.34 6.03 1.73; C -2.32 8.90 1.53; N -1.91 9.59 2.41; C 6.39 6.55 1.53; N 5.87 5.94 2.41; C 5.09 9.23 1.82; N 5.38 9.03 2.95; C 3.49 3.03 1.81; N 3.12 3.29 2.89; C 6.55 0.87 1.30; N 5.63 1.52 1.69; C 7.36 3.88 1.35; N 8.20 3.17 1.84; C 0.53 8.87 1.35; N 1.47 8.32 1.84; C -0.52 5.87 1.51; N -1.35 6.45 2.13"}}, {"copies": 11, "per_nm²": 10.9, "each_further_copy_eV": {"rev-vdW-DF2": 4.4, "r²SCAN+rVV10": 4.81, "optB88-vdW": 4.24, "RPBE": 5.03, "range": "0.79 eV, 17% of their mean size (0.57 eV without RPBE)", "signs": "agree"}, "mean_of_all_copies_eV": {"rev-vdW-DF2": 2.54, "r²SCAN+rVV10": 2.75, "optB88-vdW": 2.47, "RPBE": 3.17}, "in_rev-vdW-DF2": {"copies_by_their_bonds": {"C to 1 Al and 2 Ru": 4, "C to 2 Al and 1 Ru; N to 1 Ru": 3, "C to 1 Al and 2 Ru; N to 1 Al": 1, "C to 1 Ru": 1, "C to 2 Al and 1 Ru; N to 1 Al and 1 Ru": 1, "C to 1 Al and 2 Ru; N to 1 Ru": 1}, "bonds_to_the_slab_Å": {"C–Al": "2.11 to 2.31", "C–Ru": "1.95 to 2.33", "N–Al": "2.10 to 2.48", "N–Ru": "2.28 to 2.40"}, "to_the_nearest_other_copy_Å": "2.28 to 2.76", "mean_bader_charge_e": -0.68, "work_function_eV": 7.74, "largest_move_of_a_slab_atom_Å": 0.4, "the_last_copy_is_bonded": "C to 1 Al and 2 Ru", "the_last_copy's_wavenumbers_cm-1": "150 197 243 340 364 1966", "structure_Å": "C 1.27 8.29 1.36; N 0.44 8.82 2.03; C 6.41 6.63 1.34; N 5.45 6.90 2.00; C 3.00 1.52 1.60; N 2.90 1.80 2.75; C 4.95 9.56 1.95; N 5.09 9.56 3.12; C 7.34 3.94 1.36; N 8.18 3.20 1.80; C 6.52 0.90 1.32; N 5.67 1.49 1.92; C -2.27 9.03 1.53; N -2.55 9.16 2.68; C -1.25 6.41 1.45; N -0.48 5.71 2.02; C 2.21 5.70 1.59; N 2.76 6.38 2.41; C 0.59 3.24 1.49; N 0.32 2.20 2.03; C 4.60 3.92 1.59; N 4.62 4.23 2.74"}}, {"copies": 12, "per_nm²": 11.8, "each_further_copy_eV": {"rev-vdW-DF2": 4.83, "r²SCAN+rVV10": 5.2, "optB88-vdW": 4.73, "RPBE": 5.51, "range": "0.78 eV, 15% of their mean size (0.47 eV without RPBE)", "signs": "agree"}, "mean_of_all_copies_eV": {"rev-vdW-DF2": 2.73, "r²SCAN+rVV10": 2.95, "optB88-vdW": 2.66, "RPBE": 3.37}, "in_rev-vdW-DF2": {"copies_by_their_bonds": {"C to 2 Al and 1 Ru; N to 1 Ru": 4, "C to 1 Al and 2 Ru": 4, "C to 1 Ru": 2, "C to 1 Al and 2 Ru; N to 1 Al and 1 Ru": 2}, "bonds_to_the_slab_Å": {"C–Al": "2.10 to 2.34", "C–Ru": "1.92 to 2.26", "N–Al": "2.13 to 2.30", "N–Ru": "2.31 to 2.46"}, "to_the_nearest_other_copy_Å": "2.37 to 2.73", "mean_bader_charge_e": -0.64, "work_function_eV": 8.13, "largest_move_of_a_slab_atom_Å": 0.42, "the_last_copy_is_bonded": "C to 2 Al and 1 Ru; N to 1 Ru", "the_last_copy's_wavenumbers_cm-1": "169 235 323 389 434 1950", "structure_Å": "C 6.47 8.28 1.38; N 5.92 9.12 2.03; C 7.40 5.58 1.55; N 7.71 5.60 2.69; C 5.53 3.45 1.63; N 5.53 3.13 2.78; C 1.14 6.51 1.53; N 1.48 7.20 2.44; C 3.41 9.50 2.15; N 3.17 9.47 3.30; C 4.14 1.04 1.33; N 4.29 -0.04 1.85; C 8.05 1.63 1.38; N 8.05 2.74 1.86; C -0.12 4.40 2.07; N -0.34 4.10 3.18; C 0.49 1.63 1.36; N 1.46 1.14 1.87; C -1.37 8.21 1.53; N -1.25 8.07 2.71; C 3.94 6.53 1.38; N 4.83 6.04 2.00; C 2.96 3.50 1.38; N 2.40 4.25 2.12"}}, {"copies": 14, "per_nm²": 13.8, "each_further_copy_eV": {"rev-vdW-DF2": 6.87, "r²SCAN+rVV10": 7.46, "optB88-vdW": 6.68, "RPBE": 7.87, "range": "1.19 eV, 16% of their mean size (0.78 eV without RPBE)", "signs": "agree"}, "mean_of_all_copies_eV": {"rev-vdW-DF2": 3.33, "r²SCAN+rVV10": 3.59, "optB88-vdW": 3.23, "RPBE": 4.01}, "in_rev-vdW-DF2": {"copies_by_their_bonds": {"C to 1 Al and 2 Ru; N to 1 Al and 1 Ru": 2, "C to 1 Al and 1 Ru": 2, "C to 2 Al and 1 Ru; N to 1 Al and 1 Ru": 2, "N to 1 Al and 1 Ru": 2, "N to 1 Ru": 2, "C to 2 Ru": 2, "C to 1 Ru": 2}, "bonds_to_the_slab_Å": {"C–Al": "2.08 to 2.29", "C–Ru": "1.89 to 2.22", "N–Al": "1.97 to 2.14", "N–Ru": "2.04 to 2.45"}, "to_the_nearest_other_copy_Å": "2.14 to 2.49", "mean_bader_charge_e": -0.58, "work_function_eV": 8.75, "largest_move_of_a_slab_atom_Å": 0.31, "the_last_copy_is_bonded": "C to 1 Ru", "the_last_copy's_wavenumbers_cm-1": "162 186 316 364 425 2056", "structure_Å": "C 2.56 6.02 1.24; N 2.71 4.98 1.84; C 7.75 6.02 1.24; N 7.90 4.98 1.84; C 0.08 6.12 1.77; N -0.18 6.55 2.83; C 5.26 6.12 1.77; N 5.00 6.55 2.83; C 6.42 0.65 1.21; N 5.39 1.08 1.63; C 1.24 0.65 1.21; N 0.20 1.08 1.63; C 8.08 2.40 2.87; N 8.07 2.46 1.67; C 2.90 2.40 2.87; N 2.89 2.46 1.67; C -2.73 8.14 3.16; N -2.79 8.03 1.97; C 2.46 8.14 3.16; N 2.39 8.03 1.97; C 0.16 3.69 1.69; N 0.15 3.54 2.86; C 5.35 3.69 1.69; N 5.34 3.54 2.86; C -0.22 9.33 1.78; N -0.06 9.33 2.94; C 4.96 9.33 1.78; N 5.13 9.33 2.94"}}], "denser_layers": "The search stopped once further copies bound over 3.5 eV more weakly than a lone one on PET-MAD. Beyond 12 in the cell further copies bind over 3.5 eV more weakly than a lone one in rev-vdW-DF2, so those rows are forced packings. A real layer may saturate well before that.", "unevenness": "In rev-vdW-DF2 these counts lie above patches of a thinner and a denser layer: 9 (0.60 eV a cell). Either the copies gather into islands, or the cell or the search missed a lower arrangement.", "lower_structures": ["In rev-vdW-DF2, with 14 in the cell, a start in which two copies came within bonding distance ended 4.22 eV a cell lower, so that layer is at best metastable."], "whether_the_methods_agree_on_further_copies": {"margin_eV": 0.05, "on_each_member's_sign": {"agree": 10, "disagree": 0}, "on_each_pair's_order": {"agree": 39, "disagree": 1, "too_close_to_tell": 5}}, "run_times": ["a search for a fragment's layers with the learned potential PET-MAD (92 atoms): 2,674 s on 16 vCPUs (Intel Xeon).", "anneals by molecular dynamics, and relaxations with a learned potential, and not DFT, 10 runs (66 to 92 atoms): 86 to 146 s each on one shared H100.", "relaxations with a learned potential, and not DFT, 10 runs (66 to 92 atoms): 1 to 4 s each on one shared H100.", "rev-vdW-DF2 relaxation of a slab in our DFT code, 43 runs (64 to 92 atoms): 22 to 301 s each on 16 vCPUs (AMD EPYC, Intel Xeon).", "rev-vdW-DF2 single point on a slab in our DFT code, with a search for lower electronic states, 12 runs (64 to 92 atoms): 40 to 566 s each on 16 vCPUs (AMD EPYC, Intel Xeon).", "r²SCAN+rVV10 single point on a slab in our DFT code, with a search for lower electronic states, 11 runs (64 to 92 atoms): 60 to 363 s each on 16 vCPUs (AMD EPYC, Intel Xeon).", "optB88-vdW single point on a slab in our DFT code, with a search for lower electronic states, 11 runs (64 to 92 atoms): 31 to 109 s each on 16 vCPUs (AMD EPYC, Intel Xeon).", "RPBE single point on a slab in our DFT code, with a search for lower electronic states, 11 runs (64 to 92 atoms): 22 to 140 s each on 16 vCPUs (AMD EPYC, Intel Xeon).", "rev-vdW-DF2 force constants of an adsorbate by finite differences in our DFT code, 10 runs (66 to 92 atoms): 107 to 290 s each on 16 vCPUs (AMD EPYC, Intel Xeon)."]}